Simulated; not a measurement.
{"formula": "Mg2RhAg", "space_group": "Fm-3m", "property": "relaxed structure and formation energy", "method": {"name": "r²SCAN", "program": "dft", "known_error": "On alloys and other crystals with few anions or none in our tests, it missed measured formation enthalpies by 0.05 eV per atom and volumes by 1.5% on average. Its competing phases and elements may have used any of our builds. Put on one zero, their energies agreed within 0.13 meV per atom in nine of ten, but about one magnetic run in fifty ended in another state."}, "notes": ["The hull is built from a list of measured and predicted phases of these elements, in the same method. Most of those were relaxed by a learned potential and then loosely by DFT, which in a few left the potential's cell as it was.", "In our tests the cohesive energies of 22 transition metals missed by 0.4 eV per atom on average, and a compound carries its elements' errors in proportion.", "The states at the Fermi level are averaged over about 0.1 eV.", "The formation energy is relative to hcp Mg, fcc Rh and fcc Ag.", "The relaxed crystal is itself among the listed phases, one from the Materials Project."], "caution": "Some of these results are doubtful; see the notes after them.", "structure": {"cell": {"a": 6.359}, "sites": [["Mg", "8c", 0.25, 0.25, 0.25], ["Rh", "4a", 0, 0, 0], ["Ag", "4b", 0.5, 0.5, 0.5]], "relaxed_in": "r²SCAN", "before_relaxation": {"source": "a calculated one from the Alexandria database", "space_group": "I4/mmm", "cell": {"a": 4.371, "c": 6.933}, "sites": [["Mg", "4d", 0, 0.5, 0.25], ["Rh", "2a", 0, 0, 0], ["Ag", "2b", 0, 0, 0.5]]}}, "values": {"formation_energy_eV_per_atom": -0.36, "energy_above_hull_meV_per_atom": 22, "cohesive_energy_eV_per_atom": 3.29, "band_gap_eV": 0.0, "states_at_fermi_level_per_eV_per_atom": 0.37, "unenhanced_sommerfeld_coefficient_mJ_per_K2_per_mol_of_atoms": 0.87, "density_g_per_cm3": 6.7, "volume_Å3_per_atom": 16.07, "magnetic_order": "none", "dimensions_of_bonding": 3, "is_polar": false, "nearest_neighbours_Å": {"Mg–Ag": 2.75, "Mg–Rh": 2.75}, "neighbours": {"Mg": "4 Rh at 2.75 Å, 4 Ag at 2.75 Å and 6 Mg at 3.18 Å", "Rh": "8 Mg at 2.75 Å and 6 Ag at 3.18 Å", "Ag": "8 Mg at 2.75 Å and 6 Rh at 3.18 Å"}, "lowest_mixture_of_other_formulas": [{"formula": "Mg3Rh2Ag", "space_group": "Cmmm", "share_of_atoms": 0.75, "formation_energy_eV_per_atom": -0.437, "structure_is_from": "Alexandria"}, {"formula": "MgAg", "space_group": "Pm-3m", "share_of_atoms": 0.25, "formation_energy_eV_per_atom": -0.211, "structure_is_from": "the Materials Project"}], "energy_above_that_mixture_meV_per_atom": 20}, "notes_on_the_results": {"notes": ["DFT reaches this structure both by itself and after a learned potential has taken the relaxation's first steps. No distortion of lower symmetry was looked for, except any that an order of spins or orbitals brings, so the crystal may be unstable against one.", "The crystal's relaxation began in space group I4/mmm with 4 atoms in the primitive cell, and ended within 0.03 Å of the higher symmetry of space group Fm-3m.", "The crystal lies 22 meV per atom above another structure of this formula, one from OQMD in space group P4/mmm. That structure has a formation energy of −0.382 eV per atom and 16.3 Å³ per atom, and is listed with 4 atoms in its primitive cell. On its own mesh of k-points, that structure's gap is zero in r²SCAN.", "No lower state came from starting with parallel or opposed spins."]}, "run_times": {"relaxation_and_ground_state": ["The learned potential PET-MAD, first guess at the structure, which DFT may not use (4 atoms): 12 s on 4 vCPUs (Intel Xeon).", "r²SCAN single point, 8 runs: from 4 s (4 atoms, 8×8×8 k-mesh, light settings) to 25 s (8 atoms, 256 k-points, spin-polarised, light settings) on 4 vCPUs (Intel Xeon), summing to 86 s.", "r²SCAN relaxation, 4 runs (4 atoms): from 7 s (6×6×6 k-mesh, 4 steps) to 18 s (600 k-points, 11 steps) on 4 vCPUs (Intel Xeon), summing to 51 s.", "r²SCAN relaxation (4 atoms, 15×15×15 k-mesh, 5 steps): 9 s on 16 vCPUs (Intel Xeon).", "r²SCAN single point with band energies (4 atoms, 9×9×9 k-mesh, bands at 307 k-points): 13 s on 4 vCPUs (Intel Xeon).", "Together these used 13 vCPU-minutes."]}}